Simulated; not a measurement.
{"formula": "CaLaCrTiO6", "space_group": "Pc", "property": "electric field gradients and quadrupole couplings", "method": {"name": "r²SCAN+U (U = 1 eV on Cr and 1.4 eV on Ti)", "program": "dft", "known_error": "In our tests on 74 crystals, none a known magnet or with a U, 83 quadrupole couplings lay typically 10% from the measured ones, but small ones can be far off, and in four salts with nearly degenerate d orbitals Fe's Mössbauer splittings were mostly 1.6 to 3 times too large."}, "notes": ["The gradients are for atoms at rest. Vzz is the tensor's principal value of largest size. A coupling is the size of eQVzz/h, for the isotope's tabulated quadrupole moment Q (Stone, IAEA, INDC(NDS)-0833, 2021). A site's number counts its element's sites in the structure's order.", "The gradients are those of the magnetic state, whose order, uneven filling of the orbitals or slight distortion can give a site a gradient or an asymmetry that the structure's symmetry forbids. Where it makes a site's atoms differ, the largest is given. An NQR line leaves out the hyperfine field of that order, which would split it.", "The remaining notes are on the crystal's structure and ground state.", "In our tests on oxides, the gap in r²SCAN with a U missed measured ones by 0.5 eV on average, and was about as often too wide as too narrow.", "r²SCAN+U can choose the wrong magnetic order, or give one to a crystal that really has none."], "caution": "Some of these results are doubtful; see the notes after them.", "structure": {"cell": {"a": 5.449, "b": 5.483, "c": 9.446, "beta": 125.23}, "sites": [["Ca", "2a", 0, 0.2113, 0], ["La", "2a", 0.4877, 0.2764, 0.5009], ["Cr", "2a", 0.7414, 0.2509, 0.2499], ["Ti", "2a", 0.2432, 0.25, 0.7515], ["O", "2a", 0.0602, 0.0304, 0.2857], ["O", "2a", 0.4128, 0.4658, 0.2102], ["O", "2a", 0.4869, 0.0322, 0.7157], ["O", "2a", 0.5663, 0.2625, 0.9985], ["O", "2a", 0.9279, 0.2328, 0.502], ["O", "2a", 0.9963, 0.4611, 0.7896]], "relaxed_in": "r²SCAN+U (U = 1 eV on Cr and 1.4 eV on Ti)", "starting_structure": "a calculated one from the Materials Project"}, "values": {"sites": {"Ca": {"Vzz_1e21_V_per_m2": -2.01, "asymmetry": 0.38, "isotope": "43Ca", "quadrupole_coupling_size_MHz": 1.98, "highest_NQR_line_MHz": 0.418}, "La": {"Vzz_1e21_V_per_m2": -10.1, "asymmetry": 0.59, "Vzz_axis": "at 40° to its shortest bond (to O)", "isotope": "139La", "quadrupole_coupling_size_MHz": 50.1, "highest_NQR_line_MHz": 10.3}, "Cr": {"Vzz_1e21_V_per_m2": 0.146, "asymmetry": 0.57, "isotope": "53Cr", "quadrupole_coupling_size_MHz": 0.53, "highest_NQR_line_MHz": 0.279}, "Ti": {"Vzz_1e21_V_per_m2": 0.35, "asymmetry": 0.96, "isotope": "49Ti", "quadrupole_coupling_size_MHz": 2.08, "highest_NQR_line_MHz": 0.402}, "O1": {"Vzz_1e21_V_per_m2": 3.47, "asymmetry": 0.1, "isotope": "17O", "quadrupole_coupling_size_MHz": 2.15, "highest_NQR_line_MHz": 0.643}, "O2": {"Vzz_1e21_V_per_m2": 3.33, "asymmetry": 0.81, "isotope": "17O", "quadrupole_coupling_size_MHz": 2.06, "highest_NQR_line_MHz": 0.563}, "O3": {"Vzz_1e21_V_per_m2": 3.41, "asymmetry": 0.14, "isotope": "17O", "quadrupole_coupling_size_MHz": 2.11, "highest_NQR_line_MHz": 0.632}, "O4": {"Vzz_1e21_V_per_m2": 3.29, "asymmetry": 0.66, "isotope": "17O", "quadrupole_coupling_size_MHz": 2.04, "highest_NQR_line_MHz": 0.57}, "O5": {"Vzz_1e21_V_per_m2": 3.58, "asymmetry": 0.28, "isotope": "17O", "quadrupole_coupling_size_MHz": 2.22, "highest_NQR_line_MHz": 0.655}, "O6": {"Vzz_1e21_V_per_m2": 3.29, "asymmetry": 0.82, "isotope": "17O", "quadrupole_coupling_size_MHz": 2.04, "highest_NQR_line_MHz": 0.555}}}, "ground_state": {"method": "r²SCAN+U", "program": "dft", "energy_above_hull_meV_per_atom": 2, "magnetic_order": "antiferromagnetic"}, "notes_on_the_results": {"notes": ["Where the asymmetry is near 1, Vzz's sign and axis say little."]}, "run_times": {"this_property": ["r²SCAN+U single point with electric field gradients (20 atoms, 200 k-points, spin-polarised): 69 s on 16 vCPUs (AMD EPYC)."]}}